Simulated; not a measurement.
{"formula": "MgWO4", "space_group": "P2/c", "property": "the optical frequencies, with the atoms that move in each", "method": {"name": "lattice dynamics at Γ, starting from the crystal as relaxed in vdW-DF2", "program": "VASP 6.6.1", "run_in": "vdW-DF2", "as_run": ["VASP calculated the vibrations at Γ from displacements in vdW-DF2, for the relaxed crystal."], "in_general": "The harmonic frequencies at the zone centre of the primitive cell are calculated in the ground state's own method and magnetic order, for a metal or an insulator. They leave out the longitudinal shift, anharmonicity and the rest of the zone, so they can't show that a crystal is stable. Against 15 or more crystals' measurements, r²SCAN's and HSE06's highest frequency was typically 2 or 3% off, more if soft. Our DFT code gives the force constants, or VASP the forces on displaced atoms, from which our own scripts take them. The scripts impose the crystal's symmetry and the acoustic sum rule, and find the modes."}, "notes": ["VASP calculated the vibrations at Γ from displacements in vdW-DF2, for the relaxed crystal."], "structure": {"cell": {"a": 4.76, "b": 5.826, "c": 5.04, "beta": 90.47}, "sites": [["Mg", "2e", 0, 0.1711, 0.25], ["W", "2f", 0.5, 0.6829, 0.25], ["O", "4g", 0.2424, 0.1237, 0.599], ["O", "4g", 0.2834, 0.3905, 0.0633]], "relaxed_in": "vdW-DF2", "starting_structure": "a measured one from the Crystallography Open Database"}, "values": {"lowest_optical_vibration_at_Γ_in_cm⁻¹": 89, "highest_vibration_at_Γ_without_the_longitudinal_shift_in_cm⁻¹": 858}, "notes_on_the_results": {"notes": ["Optical vibrations at Γ in cm⁻¹, each with the element that has the largest share of its kinetic energy: 89 (89% W), 146 (82% W), 176 (59% W), 186 (70% O), 212 (69% O), 235 (83% O), 249 (86% Mg), 256 (85% Mg), 262 (72% Mg), 271 (69% O), 278 (57% Mg), 287 (84% O), 307 (87% O), 319 (92% O), 323 (68% Mg), 328 (90% O), 340 (98% O), 341 (60% Mg), 364 (76% O), 406 (97% O), 421 (99% O), 432 (95% O), 473 (96% O), 474 (97% O), 508 (98% O), 529 (90% O), 630 (97% O), 636 (96% O), 667 (97% O), 732 (89% O), 762 (91% O), 808 (99% O), 858 (96% O). In a polar crystal these are the transverse frequencies.", "Each element's frequency in cm⁻¹, if one of its atoms moved in every primitive cell, all in step, with the other atoms held, as a root mean square over sites and directions: Mg 280, W 241 and O 493. The root mean square of all the frequencies at Γ, with the three acoustic ones as zero, is 430 cm⁻¹."]}, "run_times": {"this_calculation": ["VASP, vdW-DF2 forces in one displaced cell for Γ phonons, 20 runs (12 atoms, 72 k-points): 2.5 to 5.0 min each on 16 vCPUs, summing to 70 min."]}}